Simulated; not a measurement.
{"formula": "K2NaNiF6", "space_group": "I4/mmm", "property": "magnetic ground state among collinear orders", "method": {"name": "r²SCAN+U (U = 2.4 eV on Ni)", "program": "dft", "known_error": "On oxides and halides with a U in our tests, it told rightly whether a magnet has a net moment or is an antiferromagnet in 158 of 184, missed measured ordered moments by 0.3 μB on average, and gave an order to 10 of 11 that really have none. Its competing phases and elements may have used any of our builds. Put on one zero, their energies agreed within 0.13 meV per atom in nine of ten, but about one magnetic run in fifty ended in another state."}, "notes": ["The moments are spins alone, and a site's is that within a sphere whose radius is about 0.4 of its atom's shortest bond.", "A label such as F1 counts that element's sites, in the structure's order.", "In our tests on five chlorides and bromides, the gap in r²SCAN with a U was up to 1.5 eV too narrow. We have tested no fluoride, whose gap may be several eV too narrow.", "With a U, an order of the d orbitals can distort a crystal far more than it really does."], "caution": "Some of these results are doubtful; see the notes after them.", "values": {"magnetic_order": "ferromagnetic", "kind_of_order_is_decided_in_this_method": false, "net_moment_μB_per_formula_unit": 1.0, "magnetisation_T": 0.086, "site_moments_μB": {"Ni": 0.9, "F1": 0.07}, "list_of_orders": [{"order": "parallel spins", "energy_meV_per_magnetic_atom": 0}, {"order": "spins opposed in half of the Ni–Ni pairs at 5.69 Å and half at 5.81 Å", "energy_meV_per_magnetic_atom": 0.5}, {"order": "spins opposed in all of the Ni–Ni pairs at 5.69 Å and half at 5.81 Å", "energy_meV_per_magnetic_atom": 0.5}, {"order": "spins opposed in none of the Ni–Ni pairs at 5.69 Å and all at 5.81 Å", "energy_meV_per_magnetic_atom": 1.1}]}, "structure": {"cell": {"a": 5.693, "c": 8.384}, "sites": [["K", "4d", 0, 0.5, 0.25], ["Na", "2a", 0, 0, 0], ["Ni", "2b", 0, 0, 0.5], ["F", "4e", 0, 0, 0.2624], ["F", "8h", 0.2747, 0.2747, 0]], "relaxed_in": "r²SCAN+U (U = 2.4 eV on Ni)", "starting_structure": "a calculated one from the Materials Project"}, "ground_state": {"method": "r²SCAN+U", "program": "dft", "energy_above_hull_meV_per_atom": 0}, "notes_on_the_results": {"notes": ["By their coarse meshes of k-points, the list's energies can be several meV off.", "The starting structure has space group Fm-3m with 10 atoms in the primitive cell.", "The magnetic order is undecided, since the lowest states are too close to rank with confidence.", "This is the lowest state found from nine collinear starts and from another calculation's result. The list's distances and energies, per Ni, are from rougher runs with fewer k-points, on one structure close to the final one. With the two compared states relaxed and with the full k-points, the best other state lies 0.1 meV per Ni higher. In the rougher runs, an opposed order at +0.5 meV per Ni has a gap in r²SCAN+U that is 0.19 eV wider than parallel spins'.", "Parallel spins end 11.1 meV per Ni lower from a later start than from an earlier one, which may come from another structure, other moments or another filling of the orbitals.", "The electrons with a U may settle in several states, and this is the lowest that a search found in this cell. The orbitals with a U have less symmetry than the starting structure, and the atoms were free to follow.", "The search for the ground state also went on from the structure and moments of another calculation of this crystal, which had ended lower than its usual starts, and whose times aren't counted here. That calculation began from its own structure, in space group I4/mmm, which may have been a measured one."]}}